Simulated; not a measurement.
{"formula": "C14H11CsO4", "space_group": "C2/c", "property": "orbital make-up of the electronic states", "method": {"name": "r²SCAN+rVV10, with Löwdin's projections of the states", "program": "our DFT code", "known_error": "In our tests on 61 crystals, our DFT code and VASP agreed within 0.05 eV on a centre and 1 point on a share nine times in ten, but another choice of orbitals often changes a share by 10 to 60% of itself, and typically moves a centre by 0.1 eV, or by 0.3 for an early metal's d and 0.7 for a metal's p."}, "notes": ["Our DFT code projects the states on free atoms' orbitals, made orthogonal by Löwdin's method, and our own script averages over energy, so counts and shares are approximate.", "A shell's centre is the mean energy of the middle 80% of its filled states, over all its element's atoms, and its marks are the means around their 10% and 90% points. Its count includes its share of the bonds, so a formally empty shell has one too.", "What a shell has below the lowest energy that is counted, as in the 2s bands of N, O and F, is left out, so its count can be short.", "Energies are from the valence-band top, and states are counted down to −12 eV, or −17 for Cs 5p. A shell may have gaps between its marks, so its centre is a mean and needn't be a level. Weight in a distant band can pull a mark far out, and the centre too.", "The shares of the highest filled and the lowest empty state are means over any states that are degenerate with them. Those within 0.3 eV can differ, since a flatter band nearby can outweigh that state.", "The rest of the states lies in shells that aren't named, such as most elements' outer s, or in no orbital, as between the atoms. Most metals' empty p shells aren't projected on, so their neighbours' counts and shares take in part of that weight.", "The empty d shell of Cs isn't projected on, so the other atoms' shares take in part of that weight.", "These states are calculated without spin–orbit coupling, which would split Cs 5p.", "The remaining notes are on the crystal's structure and ground state.", "The gap in r²SCAN+rVV10 is typically 20 to 30% too narrow, by our tests."], "values": {"filled_shells": {"Cs 5p": {"electrons_per_atom": 6.0, "centre_eV": -5.73, "lower_mark_eV": -6.4, "upper_mark_eV": -4.5}, "H 1s": {"electrons_per_atom": 0.7, "centre_eV": -5.22, "lower_mark_eV": -9.4, "upper_mark_eV": -2.3}, "C 2p": {"electrons_per_atom": 2.7, "centre_eV": -4.08, "lower_mark_eV": -8.8, "upper_mark_eV": -0.5}, "O 2p": {"electrons_per_atom": 4.7, "centre_eV": -2.76, "lower_mark_eV": -6.9, "upper_mark_eV": -0.2}}, "shares_within_0.3_eV_of_the_valence_band_top_percent": {"O 2p": 63, "C 2p": 34, "the rest": 3}, "shares_within_0.3_eV_of_the_conduction_band_bottom_percent": {"C 2p": 79, "O 2p": 15, "the rest": 6}, "shares_of_the_highest_filled_state_percent": {"C 2p": 86, "O 2p": 13, "the rest": 1}, "shares_of_the_lowest_empty_state_percent": {"C 2p": 81, "O 2p": 13, "H 1s": 1, "the rest": 6}}, "structure": {"cell": {"a": 28.541, "b": 6.985, "c": 6.719, "beta": 100.69}, "sites": [["Cs", "4e", 0, 0.2264, 0.25], ["H", "4e", 0, 0.666, 0.25], ["H", "8f", 0.1033, 0.4402, 0.5253], ["H", "8f", 0.1448, 0.0414, 1.0088], ["H", "8f", 0.1862, 0.4524, 0.4658], ["H", "8f", 0.2285, 0.0563, 0.9551], ["H", "8f", 0.2494, 0.2608, 0.6848], ["C", "8f", 0.0694, 0.2288, 0.8098], ["C", "8f", 0.1191, 0.2394, 0.7706], ["C", "8f", 0.1308, 0.3554, 0.6179], ["C", "8f", 0.1545, 0.1306, 0.891], ["C", "8f", 0.1775, 0.3623, 0.5853], ["C", "8f", 0.2011, 0.1388, 0.8594], ["C", "8f", 0.2127, 0.2544, 0.7069], ["O", "8f", 0.0392, 0.3474, 0.7065], ["O", "8f", 0.0589, 0.114, 0.9346]], "relaxed_in": "r²SCAN+rVV10", "starting_structure": "a measured one from the Crystallography Open Database"}, "ground_state": {"method": "r²SCAN+rVV10", "program": "our DFT code", "energy_above_hull_meV_per_atom": 146, "magnetic_order": "none"}, "notes_on_the_results": {"notes": ["The highest energy at which Cs 5p holds most of the states is −5.82 eV, with no empty range between that and the next filled states."]}, "run_times": {"this_property": ["Our DFT code, r²SCAN+rVV10 single point with density of states (60 atoms, 4×4×4 k-mesh, 576-point k-mesh for the density of states): 2.3 min on 16 vCPUs (AMD EPYC)."]}}